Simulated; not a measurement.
{"formula": "Fe2AlGe", "space_group": "Fm-3m", "property": "altermagnetism and spin splitting", "method": {"name": "r²SCAN", "program": "dft", "known_error": "Its classing of a given order agreed with a second analysis for all 137 antiferromagnets in our tests, so it is as sure as the calculated order and structure."}, "notes": ["In the calculated order, spins are opposed in all of the Fe–Fe pairs at 2.86 Å and in none at 4.05 Å. The real crystal's pattern can be another.", "The remaining notes are on the crystal's structure and ground state.", "r²SCAN puts the magnetic metals Cr, Fe and Co too low in energy beside many of their compounds, so one that has been made can seem unstable, most of all where that element is among its competing phases.", "r²SCAN can give a metal moments that are too large, or that the real one lacks, and can choose the wrong order."], "values": {"is_altermagnet": false, "largest_spin_moment_within_a_sphere_μB": 1.16}, "structure": {"cell": {"a": 5.722}, "sites": [["Fe", "8c", 0.25, 0.25, 0.25], ["Al", "4a", 0, 0, 0], ["Ge", "4b", 0.5, 0.5, 0.5]], "relaxed_in": "r²SCAN", "starting_structure": "a calculated one from the Materials Project"}, "ground_state": {"method": "r²SCAN", "program": "dft", "energy_above_hull_meV_per_atom": 198, "magnetic_order": "antiferromagnetic"}, "notes_on_the_results": {"notes": ["It isn't an altermagnet, since an inversion takes one spin's atoms to the other's, which makes the two spins' bands the same at every k-point. None of the orders that were searched is one."]}}